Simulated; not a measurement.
{"formula": "CaAg2F8", "space_group": "P4/mcc", "property": "band gap", "method": {"name": "HSE06, without phonons or spin–orbit coupling, but for the values that name the coupling", "program": "dft", "known_error": "In our one test on a compound with trivalent Cu, Ag or Au, the mixed-valent AgO, HSE06's gap was a few tenths of an eV narrower than the measured one, though it often overstates other metals' gaps between d levels."}, "notes": ["If this gap lies between the filled and the empty d levels of Ag, excitations within that shell can absorb light far below it."], "structure": {"cell": {"a": 5.583, "c": 10.602}, "sites": [["Ag", "4e", 0, 0.5, 0], ["Ca", "2a", 0, 0, 0.25], ["F", "16n", 0.1594, 0.3081, 0.1251]], "relaxed_in": "r²SCAN", "starting_structure": "a guess, made by putting other elements into another crystal's structure, and relaxing or resizing it with learned potentials"}, "values": {"band_gap_eV": 3.42, "gap_type": "indirect", "valence_top_at": "Γ", "conduction_bottom_at": "M", "least_direct_gap_eV": 3.52, "least_direct_gap_at": "M", "band_gap_with_spin_orbit_eV": 3.41}, "ground_state": {"method": "r²SCAN", "program": "dft", "energy_above_hull_meV_per_atom": 0, "band_gap_eV": 1.8, "magnetic_order": "none"}, "notes_on_the_results": {"notes": ["The gap with spin–orbit coupling is HSE06's, less the 0.01 eV that the coupling takes from the gap in r²SCAN on this structure.", "In hindsight, the test on AgO probably shows no error of HSE06's."]}, "run_times": {"this_property": ["HSE06 single point (22 atoms, 32 k-points): 15 s on 16 vCPUs (AMD EPYC).", "r²SCAN+SOC single point with band energies (22 atoms, 36 k-points, with a search for the band edges over many further k-points): 15 s on 16 vCPUs (AMD EPYC).", "Together these used 8.0 vCPU-minutes.", "Of these, the runs added for a study of the band edges with spin–orbit coupling (methods run: r²SCAN+SOC) used 4.0 vCPU-minutes.", "A calculation may also rest on runs that weren't added for it."]}}